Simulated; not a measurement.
{"formula": "GeAsSe", "space_group": "C2/m", "property": "point defect", "of": {"defect": "N on Se's site"}, "method": {"name": "HSE06 supercell at one k-point, with the atoms held where r²SCAN+rVV10 left them after a search in PBEsol, and corrected for its size", "program": "VASP 6.6.1, with our DFT code for the band gap and the permittivities, our DFT code for the step to the valence-band top, and pydefect 0.10.1 for the correction", "known_error": "Only two deep acceptors' levels were checked, which were 0.06 and 0.13 eV deeper than measured. Any check of this hybrid's levels against measurement, here or in the notes, used r²SCAN's step from the supercell's highest filled level to the valence-band top. None was repeated with the hybrid's own step, which is used here. That step is calculated in our DFT code, and is taken to be the same in VASP."}, "notes": ["Charges from +1 to −1 were calculated, in a supercell of 48 atoms whose images lie 10.2 Å apart. There, at one mean-value k-point, away from Γ, VASP relaxed six defect structures with PBEsol, and then, with r²SCAN+rVV10, the best at each charge that the defect held. A relaxation stops, often at its first step in the second functional, once it is predicted to gain under 4 meV more in the first or 8 meV in the second, and that gain is counted. One that runs out of steps may have up to 50 meV left. The size correction (after Kumagai and Oba) uses a static permittivity of 8.3 to 14.9 by axis.", "Only the nearest neighbours are listed, so longer bonds may be left out."], "caution": "The crystal's structure or ground state is in some doubt; see the notes after the results.", "structure": {"cell": {"a": 11.511, "b": 3.84, "c": 6.773, "beta": 93.78}, "sites": [["Ge", "4i", 0.0514, 0, 0.2916], ["As", "4i", 0.4003, 0, 0.9192], ["Se", "4i", 0.1454, 0, 0.6151]], "relaxed_in": "r²SCAN+rVV10", "starting_structure": "a calculated one from the Alexandria database"}, "values": {"host_band_gap_eV": 1.08, "stable_charges": [0, -1], "transition_levels": [{"charges": "0/-1", "above_valence_band_eV": 0.39, "below_conduction_band_eV": 0.7}]}, "ground_state": {"method": "r²SCAN+rVV10", "program": "our DFT code", "energy_above_hull_meV_per_atom": 59, "magnetic_order": "none"}, "notes_on_the_results": {"notes": ["VASP then ran HSE06 on two of the defect's structures and on the perfect cell, with the atoms held. Those are the states that were stable in r²SCAN or might become so, and the hybrid hasn't tested any other charge. The valence-band top is the perfect cell's highest level, moved by HSE06's own step from its k-point to the true top, and the gap of 1.1 eV is HSE06's by our DFT code. The step from the perfect cell's highest filled level to the valence-band top is 0.11 eV, by two HSE06 runs in our DFT code on r²SCAN+rVV10's structures: the perfect supercell at its one k-point, and the crystal's own cell on a k-mesh. Having only one k-point shifts that level, usually downwards through the exact exchange, and counting the step from it cancels that error.", "As the Fermi level rises through the gap, the defect's charge goes from 0 to −1. (0/−1) lies 0.39 eV above the valence-band top and 0.70 eV below the conduction-band bottom. No positive state was found to be stable in the gap.", "Counting from the valence-band top, the study from r²SCAN+rVV10's energies, in the same gap, has (0/−1) at 0.21 eV.", "At a charge of −1, it has 2 Ge at 1.82 Å, where Se had 2 Ge at 2.38 Å, and lies 0.5 Å off the site. At a charge of 0, with one unpaired electron and 54% of the atoms' spin on one N, it has 2 Ge at 1.85 Å, where Se had 2 Ge at 2.38 Å, and lies 0.5 Å off the site.", "The remaining notes are on the crystal's structure and ground state.", "The crystal lies 59 meV per atom above another structure of this formula, a measured one (COD 1524563) in space group Pnna.", "At its size, the gap in r²SCAN+rVV10 is typically 20 to 40% too narrow, by our tests, and can be under half the real one."]}, "run_times": {"this_property": ["Our DFT code, r²SCAN single point, 2 runs (6 atoms): 5 s (60 k-points) and 12 s (288 k-points) on 4 vCPUs (AMD EPYC).", "Our DFT code, r²SCAN single point with band energies (6 atoms, 162 k-points, bands at 235 k-points): 8 s on 16 vCPUs (AMD EPYC).", "Our DFT code, r²SCAN single point with band energies, 3 runs (6 atoms): from 8 s (162 k-points, bands at 15 k-points) to 12 s (162 k-points, bands at 50 k-points) on 4 vCPUs (AMD EPYC), summing to 30 s.", "Our DFT code, HSE06 single point with band energies (6 atoms, 108 k-points, bands at 6 k-points): 99 s on 16 vCPUs (AMD EPYC).", "Our DFT code, r²SCAN DFPT Γ-point phonons, permittivity and Born charges with their ground state (6 atoms, 288 k-points, further k-points of its own for the field's response): 87 s on 16 vCPUs (AMD EPYC).", "pydefect, finite-size charge corrections, 6 runs: 2 to 3 s each on 4 vCPUs (AMD EPYC), summing to 16 s.", "Our DFT code, HSE06 single point of the perfect supercell for the step to the valence-band top (48 atoms, 1 k-point): 16 s on 16 vCPUs (Intel Xeon).", "Our DFT code, HSE06 single point with band edges for the step to the valence-band top (6 atoms, 140 k-points): 25 s on 16 vCPUs (Intel Xeon).", "Its runs, timed or not, include those on the perfect crystal, and the semilocal search for the defect's structures."]}}